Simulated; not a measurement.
{"formula": "TiMnRuSi", "space_group": "F-43m", "property": "Bader charges", "method": {"name": "r²SCAN, with Bader's analysis of the density", "program": "our DFT code", "known_error": "In our tests on over 100 crystals, our DFT code's and VASP's mean charges of an element differed by 0.01 e in the median, and by about 0.3 e at most, in perchlorates, where our DFT code's match a calculation with all the electrons."}, "notes": ["Sites are numbered by element in the order of the structure's list, and are given only where an element's atoms differ by 0.05 e or more.", "A range is over the atoms of one site, which the magnetic order or its distortion makes unlike.", "A Bader charge is not an oxidation state: in a salt it's usually smaller, and in an alloy it also counts how the atoms share the space.", "Our own script averages the atoms' charges, and gives any maximum of the density on a bond between two like atoms of a non-metal or metalloid to those atoms.", "Electrons between the atoms, as in an electride, count as an atom's unless the density has a maximum there.", "The remaining notes are on the crystal's structure and ground state.", "r²SCAN can give a metal moments that are too large, or that the real one lacks, and can choose the wrong order."], "caution": "The crystal's structure or ground state is in some doubt; see the notes after the results.", "values": {"mean_charges_e": {"Ti": 1.34, "Mn": -0.03, "Ru": -1.19, "Si": -0.12}, "charges_of_unlike_sites_e": {"Ti": {"from": 1.31, "to": 1.36}, "Mn": {"from": -0.15, "to": 0.09}, "Si": {"from": -0.15, "to": -0.08}}, "mean_basin_volumes_Å3": {"Ti": 8.8, "Mn": 11.8, "Ru": 17.3, "Si": 13.0}}, "structure": {"cell": {"a": 5.884}, "sites": [["Ti", "4a", 0, 0, 0], ["Mn", "4c", 0.25, 0.25, 0.25], ["Ru", "4d", 0.75, 0.75, 0.75], ["Si", "4b", 0.5, 0.5, 0.5]], "relaxed_in": "r²SCAN", "starting_structure": "a calculated one from the Open Quantum Materials Database"}, "ground_state": {"method": "r²SCAN", "program": "our DFT code", "energy_above_hull_meV_per_atom": 98, "magnetic_order": "antiferromagnetic"}, "notes_on_the_results": {"notes": ["The remaining notes are on the crystal's structure and ground state.", "In its magnetic order, a distortion strains the crystal by up to 0.2% and shifts atoms by up to 0.08 Å, which is averaged out in the structure that is given."]}, "run_times": {"this_property": ["Our DFT code, r²SCAN single point with Bader charges (16 atoms, 432 k-points, spin-polarised): 50 s on 16 vCPUs (AMD EPYC)."]}}